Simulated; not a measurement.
{"formula": "IrP3O9", "space_group": "P-1", "property": "Seebeck coefficient against doping and temperature", "of": {"carriers": "electrons"}, "method": {"name": "Boltzmann equation at a constant relaxation time, on r²SCAN's bands with spin–orbit coupling", "program": "The DFT code and BoltzTraP2 26.3.1", "known_error": "In our only tests with gaps over 1 eV in r²SCAN, on three oxides and TiCoSb, whose gaps reach 2.2 eV, it fell short of all 14 measured coefficients, typically by a third. Our checks add no k-points between the lines that a note describes, so a value can occasionally be off by several times what they show, above all where many bands cross near an edge, as in a supercell."}, "notes": ["Each mass is that of one parabolic band with as many electrons and the same conductivity or Seebeck coefficient.", "The values without an axis are for grains of all orientations side by side. In so low a symmetry the axes are the conductivity's principal ones, which are found anew at each doping and temperature.", "While one sign of carrier conducts, the coefficient depends on how the relaxation time changes with energy, and not on its length. The second set of values has scattering in proportion to the density of states, which in doped crystals missed measurements by more, nearly always falling short, and sometimes had the wrong sign.", "The highest power factor is sought among the dopings of 10¹⁷ to 10²¹ per cm³ that give the coefficient the carriers' own sign, and leave the Fermi level within 0.5 eV of the gap.", "Doping only moves the Fermi level in the static crystal's bands, which is crude at 10²¹ per cm³. Phonon drag and polarons are left out, and whether the crystal can be so doped or so heated isn't calculated.", "The remaining notes are on the crystal's structure and ground state.", "In our tests on compounds of Rh, Ir, Pd, Pt or Au with oxygen or a halogen, the gap in r²SCAN was typically 30 to 50% narrower than HSE06's, which may itself be too wide.", "With spin–orbit coupling a gap in r²SCAN is usually too narrow, so it needn't be nearer the real one than the gap without."], "structure": {"cell": {"a": 5.012, "b": 7.053, "c": 10.382, "alpha": 98.48, "beta": 92.13, "gamma": 92.15}, "sites": [["Ir", "1a", 0, 0, 0], ["Ir", "1g", 0, 0.5, 0.5], ["P", "2i", 0.2363, 0.3076, 0.2303], ["P", "2i", 0.4767, 0.0478, 0.8202], ["P", "2i", 0.4997, 0.3349, 0.6411], ["O", "2i", 0.0858, 0.2925, 0.3505], ["O", "2i", 0.0904, 0.2688, 0.1003], ["O", "2i", 0.1873, 0.0789, 0.8429], ["O", "2i", 0.2042, 0.3538, 0.6254], ["O", "2i", 0.3297, 0.8779, 0.0689], ["O", "2i", 0.3385, 0.6613, 0.4769], ["O", "2i", 0.3807, 0.5133, 0.2387], ["O", "2i", 0.452, 0.8608, 0.3062], ["O", "2i", 0.485, 0.1721, 0.2305]], "relaxed_in": "r²SCAN", "starting_structure": "a calculated one from the Materials Project"}, "values": {"net_doping_per_cm3": [1e+18, 1e+19, 1e+20, 1e+21], "seebeck_coefficient_microvolt_per_K": {"300 K": [-640, -442, -255, -103], "600 K": [-741, -542, -345, -155], "900 K": [-783, -584, -386, -190]}, "seebeck_coefficient_with_scattering_by_density_of_states_microvolt_per_K": {"300 K": [-550, -353, -162, -3], "600 K": [-663, -465, -268, -80], "900 K": [-722, -523, -325, -131]}, "seebeck_coefficient_by_axis_microvolt_per_K": {"best conducting": {"300 K": [-637, -440, -252, -103], "600 K": [-741, -542, -345, -155], "900 K": [-783, -584, -386, -190]}, "second": {"300 K": [-636, -438, -252, -104], "600 K": [-742, -544, -347, -156], "900 K": [-786, -588, -389, -193]}, "third": {"300 K": [-654, -456, -268, -100], "600 K": [-739, -541, -343, -150], "900 K": [-778, -579, -381, -184]}}, "conductivity_over_relaxation_time_1e18_per_ohm_m_s": {"300 K": [0.0086, 0.086, 0.8, 5.2], "600 K": [0.004, 0.04, 0.39, 3.1], "900 K": [0.0025, 0.025, 0.24, 2.1]}, "conductivity_over_relaxation_time_by_axis_1e18_per_ohm_m_s": {"best conducting": {"300 K": [0.013, 0.13, 1.2, 7.8], "600 K": [0.006, 0.06, 0.59, 4.7], "900 K": [0.0037, 0.037, 0.37, 3.2]}, "second": {"300 K": [0.0082, 0.081, 0.75, 5.0], "600 K": [0.0038, 0.037, 0.36, 2.9], "900 K": [0.0023, 0.023, 0.23, 2.0]}, "third": {"300 K": [0.0046, 0.046, 0.43, 3.0], "600 K": [0.0023, 0.022, 0.22, 1.7], "900 K": [0.0014, 0.014, 0.13, 1.1]}}, "fermi_level_above_the_conduction_band_bottom_eV": {"300 K": [-0.13, -0.07, 0.0, 0.07], "600 K": [-0.34, -0.22, -0.1, 0.03], "900 K": [-0.57, -0.4, -0.22, -0.03]}, "conductivity_mass_in_electron_masses": {"300 K": [3.3, 3.3, 3.5, 5.4], "600 K": [7.0, 7.0, 7.2, 9.1], "900 K": [11, 11, 12, 13]}, "seebeck_mass_in_electron_masses": {"300 K": [3.1, 3.1, 3.3, 3.7], "600 K": [3.4, 3.4, 3.4, 3.2], "900 K": [3.1, 3.1, 3.1, 2.9]}, "highest_power_factor_over_relaxation_time_1e10_W_per_m_K2_s": {"300 K": 6.8, "600 K": 7.9, "900 K": 7.6}, "doping_at_that_power_factor_per_cm3": {"300 K": 4e+20, "600 K": 6e+20, "900 K": 9e+20}, "seebeck_coefficient_at_that_power_factor_microvolt_per_K": {"300 K": -155, "600 K": -192, "900 K": -196}, "gap_of_these_bands_eV": 2.62}, "ground_state": {"method": "r²SCAN", "program": "dft", "energy_above_hull_meV_per_atom": 0, "magnetic_order": "none"}, "notes_on_the_results": {"notes": ["The bands have a gap of 2.62 eV, against a gap of 2.77 eV without spin–orbit coupling.", "Within 0.3 eV of their bottom, the conduction bands have minima at the zone-boundary point k = (0, 0.5, −0.5) (one valley), at the zone-boundary point k = (0.5, −0.5, 0.5) (one valley, 0.08 eV higher), at the zone-boundary point k = (0.5, −0.5, 0) (one valley, 0.18 eV higher) and at the zone-boundary point k = (0.5, 0, −0.5) (one valley, 0.26 eV higher). Here k is in the reciprocal axes of the conventional cell. Valleys with a barrier of under 15 meV between them count as one. Where two bands cross, the interpolation can make the crossing look like a valley.", "The sums count the calculated bands' states within 1.2 eV of the band edges, with BoltzTraP2's limit on the Fermi function's argument (fd._FD_XMAX) set to 60. For the second set, our script finds the mean squared velocity at each energy in bins of 0.005 meV, on up to eight randomly shifted k-meshes.", "BoltzTraP2 interpolated the bands from 405 k-points that symmetry leaves distinct, and misses further points near the edges by about 1 meV. The crystal's lattice planes lie up to 10.3 Å apart, so each k-point near a band edge was put on a line of 12 across the zone, at right angles to those planes. As a check, the sums were repeated with lines of half as many, and with a Fourier series that is smoother from one line to the next, each time with other random shifts. That changes the given tables of Seebeck coefficients and conductivities by 3% or less, with a coefficient's size taken as at least 86 μV/K and at most 500."]}, "run_times": {"this_property": ["r²SCAN+SOC single point with band energies, 4 runs (26 atoms, 30 k-points): from 66 s (bands at 61 k-points) to 15 min (bands at 149 k-points) on 16 vCPUs, summing to 19 min.", "BoltzTraP2, band interpolation and Boltzmann transport, 3 runs (26 atoms, 10 bands): from 18 s (204 irreducible k-points) to 23 s (405 irreducible k-points) on 4 vCPUs (AMD EPYC), summing to 62 s.", "BoltzTraP2, band interpolation and search for valleys (26 atoms, 10 bands, 112 irreducible k-points): 2 s on 4 vCPUs (Intel Xeon).", "Together these used 5.1 vCPU-hours."]}}